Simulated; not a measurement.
{"formula": "NaZnFe2(PO4)3", "space_group": "P2_12_12_1", "property": "magnetic ordering temperature, exchange couplings and magnons", "method": {"name": "r²SCAN+U (U = 2.5 eV on Fe) fit to collinear orders' energies, with a classical Monte Carlo", "program": "The DFT code and UppASD 6.0.2", "known_error": "On oxides and fluorides with a U it was mostly too low, and came within a quarter of the measured ordering temperature for 7 of 9 in our first test but only 1 of 11 in a second, where it gave 0.1 to 2 times the measured one, and it was far too high for a ferromagnetic iodide."}, "notes": ["These values belong to the calculated collinear order, which may well not be the real one, and another order would have others.", "The couplings are from the energies of collinear orders, with the relaxed crystal held. 22 runs were made, in cells of up to 152 atoms. The k-meshes have 6 to 12 points.", "The model leaves out anisotropy, which can hold a collinear order against a small gain.", "The Curie–Weiss temperature is much rougher than an ordering temperature, and can have the wrong sign where couplings compete.", "A coupling's neighbours are the number of such pairs that an atom of its first site has, on average.", "With the same couplings, quantum spins S would have mean-field and Curie–Weiss temperatures (S + 1)/S times as large as these classical ones.", "With a U the couplings and magnons may still be too strong. Classical spins order too low, which can hide that in the temperature.", "An element's sites are numbered as they come in the structure.", "The remaining notes are on the crystal's structure and ground state.", "In our tests on oxides, the gap in r²SCAN with a U missed measured ones by 0.5 eV on average, and was about as often too wide as too narrow.", "r²SCAN+U can choose the wrong magnetic order, or give one to a crystal that really has none."], "caution": "Some of these results are doubtful; see the notes after them.", "structure": {"cell": {"a": 5.113, "b": 12.178, "c": 15.008}, "sites": [["Na", "4a", 0.0451, 0.0221, 0.2107], ["Zn", "4a", 0.0722, 0.2923, 0.7422], ["Fe", "4a", 0.0079, 0.2872, 0.1385], ["Fe", "4a", 0.2414, 0.919, 0.008], ["P", "4a", 0.0134, 0.5429, 0.6594], ["P", "4a", 0.021, 0.364, 0.9231], ["P", "4a", 0.0971, 0.2614, 0.3661], ["O", "4a", 0.0106, 0.3107, 0.014], ["O", "4a", 0.0228, 0.0084, 0.939], ["O", "4a", 0.0365, 0.8693, 0.1045], ["O", "4a", 0.0372, 0.7208, 0.2209], ["O", "4a", 0.0442, 0.9471, 0.7789], ["O", "4a", 0.0415, 0.9867, 0.5718], ["O", "4a", 0.0508, 0.175, 0.4398], ["O", "4a", 0.1143, 0.7181, 0.8508], ["O", "4a", 0.1772, 0.1385, 0.8194], ["O", "4a", 0.1773, 0.8087, 0.6418], ["O", "4a", 0.203, 0.4182, 0.1748], ["O", "4a", 0.2124, 0.6484, 0.3765]], "relaxed_in": "r²SCAN+U (U = 2.5 eV on Fe)", "starting_structure": "a measured one from the Crystallography Open Database"}, "values": {"curie_temperature_K": null, "mean_field_temperature_K": null, "curie_weiss_temperature_K": -64, "model_keeps_the_order": false, "magnon_bandwidth_meV": null, "mean_spins_with_what_they_induce_μB": {"Fe1": 5.0, "Fe2": 5.0}, "chief_couplings": [{"pair": "Fe1–Fe2", "distance_Å": 4.41, "neighbours": 1, "spins": "opposed", "J_meV": -2.76}, {"pair": "Fe1–Fe2", "distance_Å": 5.04, "neighbours": 1, "spins": "opposed", "J_meV": -1.42}, {"pair": "Fe1–Fe2", "distance_Å": 5.63, "neighbours": 1, "spins": "opposed", "J_meV": -1.49}, {"pair": "Fe1–Fe2", "distance_Å": 5.69, "neighbours": 1, "spins": "opposed", "J_meV": -0.02}, {"pair": "Fe1–Fe2", "distance_Å": 6.22, "neighbours": 1, "spins": "opposed", "J_meV": -1.78}, {"pair": "Fe1–Fe2", "distance_Å": 6.27, "neighbours": 1, "spins": "opposed", "J_meV": -4.65}, {"pair": "Fe1–Fe2", "distance_Å": 6.74, "neighbours": 1, "spins": "opposed", "J_meV": -0.02}, {"pair": "Fe2–Fe2", "distance_Å": 4.85, "neighbours": 2, "spins": "parallel", "J_meV": -0.69}, {"pair": "Fe2–Fe2", "distance_Å": 7.76, "neighbours": 2, "spins": "parallel", "J_meV": -0.01}, {"pair": "Fe1–Fe1", "distance_Å": 4.97, "neighbours": 2, "spins": "parallel", "J_meV": -1.52}, {"pair": "Fe1–Fe1", "distance_Å": 5.11, "neighbours": 2, "spins": "parallel", "J_meV": -2.22}, {"pair": "Fe1–Fe1", "distance_Å": 6.95, "neighbours": 2, "spins": "parallel", "J_meV": -0.02}]}, "ground_state": {"method": "r²SCAN+U", "program": "dft", "energy_above_hull_meV_per_atom": 6, "magnetic_order": "ferrimagnetic"}, "notes_on_the_results": {"notes": ["They are fitted to E = −Σ J e·e over pairs of unit vectors, so a positive J favours parallel spins. There are 16 couplings, out to 8.5 Å, which take in those of longer bonds. Of the couplings, 4 are too small to tell from none, and taken as none. The fit has no separate term for 3 bonds within that reach, the shortest at 7.72 Å, so their couplings are either missing or taken in by others. The fit misses the energies by 0.01 meV per spin, where those energies span 12 meV per spin.", "All of one atom's couplings add up to: Fe1 +4.64, Fe2 +10.7 meV. In such a sum each counts as positive where it favours this order. In the model, parallel spins lie 12 meV per spin above this order, with the structure held.", "Cooled in UppASD, the model ends in a spiral or canted state, 0.43 meV per spin below this order. That gain is 10.0% of the cooled state's energy. In that state the Fe1–Fe2 pairs at 4.41 Å that are opposed in this order have a mean cosine of −0.50, and the Fe1–Fe1 pairs at 5.11 Å that are parallel in this order have a mean cosine of −0.01.", "In a classical Monte Carlo (UppASD) the cooled state orders at 11 K, against 34 K in mean field. Since that state isn't the collinear order that was calculated, neither of its temperatures is given as a value."]}, "run_times": {"this_property": ["r²SCAN+U single point, 22 runs (spin-polarised): from 26 s (76 atoms, 12 k-points) to 4.5 min (152 atoms, 8 k-points) on 16 vCPUs, summing to 25 min.", "UppASD, classical Heisenberg Monte Carlo temperature scan with the model's ground state (8 spins and 48 couplings per cell, supercells of some thousands of spins): 20 s on 16 vCPUs (AMD EPYC).", "Together these used 6.9 vCPU-hours."]}}